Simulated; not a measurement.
{"formula": "WS2", "space_group": "P-6m2", "property": "large polarons", "method": {"name": "r²SCAN+rVV10, by Fröhlich's model and Feynman's solution of it, from the band masses, the Born charges and the vibrations at Γ, with the response to a field in r²SCAN", "program": "dft", "known_error": "In our tests on six simple semiconductors and halides, the electrons' coupling lay within 20% of the value that follows from measurements in five (listed by Devreese, arXiv:cond-mat/0004497) and was half of it in CuCl (whose measured phonon we took from memory), and holes, edges of d or f bands and compounds of Pb, Bi or Po weren't tested."}, "notes": ["Spin–orbit coupling is left out. Where an edge is made of the levels of W, other than s levels, it can change that carrier's mass severalfold, and the other values change with the mass.", "Masses are in electron masses, at the polar phonons' energy from each band edge, and α is the Fröhlich coupling. The model leaves out short-range forces, which can trap a carrier whatever its α.", "Here k is in the reciprocal vectors of the cell that is given.", "The remaining notes are on the crystal's structure and ground state.", "The gap in r²SCAN+rVV10 is typically 20 to 30% too narrow, by our tests."], "caution": "Some of these results are doubtful; see the notes after them.", "structure": {"cell": {"a": 3.169, "c": 19.319}, "sites": [["W", "1a", 0, 0, 0], ["W", "2h", "1/3", "2/3", 0.3233], ["S", "2g", 0, 0, 0.2424], ["S", "2g", 0, 0, 0.4042], ["S", "2h", "1/3", "2/3", 0.0809]], "relaxed_in": "r²SCAN+rVV10", "starting_structure": "a calculated one from the Alexandria database"}, "values": {"electron_frohlich_coupling": 0.002, "electron_polaron_binding_meV": 0.11, "electron_polaron_mass_m_e": 0.58, "hole_frohlich_coupling": 0.003, "hole_polaron_binding_meV": 0.12, "hole_polaron_mass_m_e": 0.73, "mean_longitudinal_polar_phonon_meV": 46}, "ground_state": {"method": "r²SCAN+rVV10", "program": "dft", "energy_above_hull_meV_per_atom": 8, "magnetic_order": "none"}, "notes_on_the_results": {"notes": ["ε∞ is 10.16 and ε₀ is 10.2, and 1/ε∞ − 1/ε₀, as a mean over directions, is 0.000182. The longitudinal polar modes that screen most lie between 44 and 54 meV.", "Electrons, at a point near k = (0.17, 0.17, 0): the conductivity mass is 0.58, and α uses ⟨√m⟩² = 0.58. Summed over the polar modes, α is 0.00, and with a mean phonon of 46 meV the length √(ħ/2mω) is 11.9 Å. The polaron is bound by 0.11 meV, and its mass is 0.58. Another valley at a point near k = (0.33, 0.33, 0.04), 0.13 eV further from the gap, is left out.", "Holes, at A: the conductivity mass is 0.73, and α uses ⟨√m⟩² = 0.74. Summed over the polar modes, α is 0.00, and with a mean phonon of 46 meV the length √(ħ/2mω) is 10.6 Å. The polaron is bound by 0.12 meV, and its mass is 0.73.", "The lowest vibration at Γ, at 5 cm⁻¹, is too near zero to tell whether the crystal would distort.", "In this method a strain lowers the structure's energy, so it is mechanically unstable, and these values are for it undistorted.", "With so narrow a calculated gap, ε∞ and a light band's mass can be far off, and the polarons' values with them.", "The remaining notes are on the crystal's structure and ground state.", "The crystal lies 8 meV per atom above another structure of this formula, a measured one (COD 9012191) in space group P6_3/mmc."]}, "run_times": {"this_property": ["r²SCAN+rVV10 finite-difference Γ-point phonons with their ground state (9 atoms, 162 k-points): 37 s on 16 vCPUs (AMD EPYC).", "r²SCAN DFPT permittivity and Born charges with their ground state (9 atoms, 162 k-points, further k-points of its own for the field's response): 20 s on 16 vCPUs (AMD EPYC).", "r²SCAN+rVV10 single point with band energies (9 atoms, 98 k-points, bands at 99 k-points): 9 s on 16 vCPUs (AMD EPYC).", "r²SCAN+rVV10 single point with band energies, 5 runs (9 atoms, 98 k-points): from 6 s (bands at 1 k-point) to 16 s (bands at 42 k-points) on 4 vCPUs (AMD EPYC), summing to 47 s.", "Together these used 21 vCPU-minutes."]}}